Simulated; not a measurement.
{"formula": "CuMnCr2O6", "space_group": "R3", "property": "magnetic moments under pressure", "method": {"name": "r²SCAN+U (U = 1.7 eV on Mn and 1 eV on Cr), from cells of slightly less and more volume with the shape and atoms relaxed, at 0 K", "program": "dft", "known_error": "In our tests of r²SCAN on three strongly magnetic metals, the net moment's fall with pressure was within 12% of the measured one in two of them, but three times too small in YFe₂, and in 29 crystals whose d ln m/d ln V was 1 or more, another meta-GGA found no magnetic order in half, and typically differed by a factor of two in the rest."}, "notes": ["The remaining notes are on the crystal's structure and ground state.", "r²SCAN binds monovalent Cu in oxides too weakly against divalent Cu and the metal, by about 0.1 eV for each Cu atom in our test against measurement. So it makes Cu₂O unstable against CuO and Cu, though the real one is stable.", "r²SCAN+U can choose the wrong magnetic order, or give one to a crystal that really has none."], "caution": "The crystal's structure or ground state is in some doubt; see the notes after the results.", "structure": {"cell": {"a": 4.974, "c": 13.543}, "sites": [["Cu", "3a", 0, 0, 0], ["Mn", "3a", 0, 0, 0.4896], ["Cr", "3a", 0, 0, 0.2924], ["Cr", "3a", 0, 0, 0.7975], ["O", "9b", 0.0124, 0.3008, 0.3951], ["O", "9b", 0.0225, 0.6732, 0.5564]], "relaxed_in": "r²SCAN+U (U = 1.7 eV on Mn and 1 eV on Cr)", "starting_structure": "a calculated one from the Alexandria database"}, "values": {"log_moment_slope_with_log_volume": 0.46, "hydrostatic_bulk_modulus_GPa": 219}, "ground_state": {"method": "r²SCAN+U", "program": "dft", "energy_above_hull_meV_per_atom": 24, "magnetic_order": "ferrimagnetic"}, "notes_on_the_results": {"notes": ["With 2% less and more volume (steps of 0.02 in ln V), and the shape and atoms relaxed, in the same magnetic order, the pressure changes by +4.58 and −4.18 GPa, which is a bulk modulus of 219 GPa. Each 1% of volume changes a by 0.31% and c by 0.38%.", "The integral of the spin density's size, which is 1.04 μB per atom, changes by −0.90% when squeezed and by +0.93% when stretched, so d ln m/d ln V is 0.46. The net moment doesn't change.", "The remaining notes are on the crystal's structure and ground state.", "In its magnetic order, a distortion strains the crystal by up to 1.6% and shifts atoms by up to 0.05 Å, which is averaged out in the structure that is given.", "The crystal comes out as a metal with its U, which suits insulators: a U favours moments, and an order of charges or orbitals that would open a gap can be missed."]}, "run_times": {"this_property": ["r²SCAN+U relaxation in a fixed cell, 11 runs (10 atoms, 900 k-points, spin-polarised): from 38 s (1 step) to 2.2 min (5 steps) on 16 vCPUs (AMD EPYC), summing to 18 min."]}}